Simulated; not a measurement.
{"formula": "UAuSb2", "space_group": "P4/nmm", "property": "relaxed structure and formation energy", "method": {"name": "r²SCAN", "program": "dft", "known_error": "On compounds of Pa to Cm in our tests, with or without rVV10, it missed over 50 measured formation enthalpies by 0.07 to 0.08 eV per atom and 147 volumes by 2.2% on average."}, "notes": ["A learned potential took the relaxation's first steps, and DFT finished it. No distortion of lower symmetry was looked for, except any that an order of spins or orbitals brings, so the crystal may be unstable against one.", "The values with spin–orbit coupling rest on a further run, with no atom moved and the spins started along c. All the others leave it out. With Pa to Cm we haven't tested the coupling's effect on the formation energy, which can differ much between functionals.", "The hull is built from a list of measured and predicted phases of these elements, in the same method. Most of those were relaxed by a learned potential and then loosely by DFT, which in a few left the potential's cell as it was.", "In our tests the cohesive energies of 22 transition metals missed by 0.4 eV per atom on average, and a compound carries its elements' errors in proportion.", "In our tests the cohesive energies of Th to Cm missed by up to 1 eV per atom.", "The states at the Fermi level are averaged over about 0.1 eV.", "A label such as Sb1 counts that element's sites, in the structure's order.", "The formation energy is relative to α-U, fcc Au and rhombohedral Sb.", "Our list of phases has no other structure of this formula, so none was compared.", "A partly filled 5f shell has several states in r²SCAN, and a calculation can end in one that is up to 0.1 eV per atom above the lowest, with another gap and another ranking of the magnetic orders. In our tests, r²SCAN's volumes for metals with moments on uranium ran from 4% too small to 7% too large.", "The moments on uranium are the spins alone, without the orbital moment, which opposes the spin and is usually as large or larger. The real moments on uranium, and their order, may be quite different, and in many such metals they vanish.", "Uranium has no stable isotope, so this crystal is radioactive.", "DFT can miss strong correlation in the 5f bands of uranium, so the real states at the Fermi level may be quite different.", "r²SCAN can give a metal moments that are too large, or that the real one lacks, and can choose the wrong order."], "caution": "Some of these results are doubtful; see the notes after them.", "values": {"formation_energy_eV_per_atom": -0.495, "energy_above_hull_meV_per_atom": 0, "cohesive_energy_eV_per_atom": 3.99, "band_gap_eV": 0.0, "states_at_fermi_level_per_eV_per_atom": 0.34, "unenhanced_sommerfeld_coefficient_mJ_per_K2_per_mol_of_atoms": 0.81, "density_g_per_cm3": 11.39, "volume_Å3_per_atom": 24.73, "magnetic_order": "ferromagnetic", "kind_of_order_is_decided_in_this_method": false, "net_moment_μB_per_formula_unit": 2.65, "formation_energy_with_spin_orbit_eV_per_atom": -0.474, "band_gap_with_spin_orbit_eV": 0.0, "states_at_fermi_level_with_spin_orbit_per_eV_per_atom": 0.5, "dimensions_of_bonding": 3, "is_polar": false, "nearest_neighbours_Å": {"Au–Sb": 2.88, "Sb–Sb": 3.12, "U–Sb": 3.21}, "neighbours": {"U": "8 Sb (4 at 3.21 and 4 at 3.31 Å) and 4 Au at 3.41 Å [distorted cuboctahedron]", "Au": "4 Sb at 2.88 Å, 4 Au at 3.12 Å and 4 U at 3.41 Å", "Sb1": "4 Sb at 3.12 Å and 4 U at 3.31 Å", "Sb2": "4 Au at 2.88 Å and 4 U at 3.21 Å"}, "lowest_mixture_of_other_formulas": [{"formula": "U4Au3Sb8", "space_group": "P-4m2", "share_of_atoms": 0.938, "formation_energy_eV_per_atom": -0.522, "structure_is_by_analogy": true}, {"formula": "Au", "share_of_atoms": 0.062}], "energy_above_that_mixture_meV_per_atom": -6}, "measured": ["The measured magnetic order is ferromagnetic (quoted by Torikachvili et al., arXiv:1105.4277, 2011).", "A real order can be non-collinear, or repeat over a longer distance than any of the few arrangements that are calculated.", "Measured: saturation moment per atom 0.2 μB (1.9 K, spontaneous magnetization)."], "structure": {"origin_choice": 2, "cell": {"a": 4.416, "c": 10.145}, "sites": [["U", "2c", 0.25, 0.25, 0.2567], ["Au", "2a", 0.75, 0.25, 0], ["Sb", "2b", 0.75, 0.25, 0.5], ["Sb", "2c", 0.25, 0.25, 0.8172]], "relaxed_in": "r²SCAN", "before_relaxation": {"source": "a calculated one from the Materials Project", "space_group": "P4/nmm", "origin_choice": 2, "cell": {"a": 4.4, "c": 10.078}, "sites": [["U", "2c", 0.25, 0.25, 0.2555], ["Au", "2a", 0.75, 0.25, 0], ["Sb", "2b", 0.75, 0.25, 0.5], ["Sb", "2c", 0.25, 0.25, 0.8144]]}}, "notes_on_the_results": {"notes": ["One compound that might be among its lowest competing phases, UAu₆ (structure by analogy, space group C2/c, with 14 atoms in its primitive cell), went uncalculated, so the energy above the hull may be too low.", "The relaxed crystal is itself among the listed phases, one from the Materials Project, and the Materials Project or the COD lists a sample in its space group.", "The magnetic order is undecided, since an order that lay near or below parallel spins in rougher runs has no final run on this structure.", "A distortion to a lower symmetry strains the crystal by up to 1.3% and shifts atoms by up to 0.07 Å, which is averaged out in the structure that is given."]}, "run_times": {"relaxation_and_ground_state": ["r²SCAN single point, 5 runs (8 atoms): from 28 s (256 k-points, light settings) to 2.0 min (432 k-points, spin-polarised) on 4 vCPUs (AMD EPYC), summing to 5.9 min.", "r²SCAN single point, 10 runs (spin-polarised): from 21 s to 14 min (both of those: 16 atoms, 128 k-points, light settings) on 16 vCPUs (AMD EPYC), summing to 29 min.", "r²SCAN relaxation, 8 runs (spin-polarised): from 73 s (8 atoms, 196 k-points, 8 steps) to 19 min (16 atoms, 216 k-points, 4 steps) on 16 vCPUs (AMD EPYC), summing to 63 min.", "r²SCAN single point with band energies (8 atoms, 486 k-points, bands at 341 k-points, spin-polarised): 3.4 min on 16 vCPUs (AMD EPYC).", "r²SCAN single point with density of states (8 atoms, 96 k-points, 768-point k-mesh for the density of states, spin-polarised): 59 s on 16 vCPUs (AMD EPYC).", "r²SCAN+SOC single point with density of states (8 atoms, 96 k-points, 768-point k-mesh for the density of states): 23 min on 16 vCPUs (AMD EPYC).", "Together these used 32 vCPU-hours."]}}